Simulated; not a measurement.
{"formula": "RbCuZrSe3", "space_group": "Cmcm", "property": "relaxed structure and ground state", "method": {"name": "HSEsol", "program": "dft", "in_general": "The crystal is relaxed with density functional theory in a plane-wave PAW code, using HSEsol, a hybrid of PBEsol with a quarter of exact exchange at short range, with spin. DFT starts from a learned potential's guess (PET-MAD or PET-OMat) where that lies near the starting structure, and from the starting structure too where the guess goes far. A few collinear magnetic orders are tried wherever a moment survives, and the relaxation keeps the starting symmetry unless such an order lowers it. All this is at 0 K, for perfectly ordered crystals, without zero-point energy, spin–orbit coupling, a Hubbard U or long-range dispersion forces. Here r²SCAN relaxes each crystal first and searches its magnetic orders. HSEsol then relaxes it again on a coarser k-mesh, and its energy is corrected to the usual mesh by the change that r²SCAN shows between the two. In HSE06, where we tested it, that leaves an error of about 2 meV per atom in an insulator, and up to 20 in a metal. Where both functionals give a crystal no moments and a gap of over 0.15 eV, and r²SCAN shows that the coarser mesh displaces its structure, that is corrected in the same way.", "caveats": ["HSEsol keeps HSE06's screening length, which HSE06's authors chose partly by its agreement with 13 solids' measured band gaps, and this crystal may have been among them."]}, "structure": {"cell": {"a": 3.872, "b": 15.142, "c": 10.1}, "sites": [["Rb", "4c", 0, 0.2528, 0.25], ["Cu", "4c", 0, 0.5327, 0.25], ["Zr", "4a", 0, 0, 0], ["Se", "4c", 0, 0.9363, 0.25], ["Se", "8f", 0, 0.3813, 0.551]], "relaxed_in": "HSEsol", "starting_structure": "a calculated one from the Alexandria database", "before_relaxation": {"space_group": "Cmcm", "cell": {"a": 3.933, "b": 15.591, "c": 10.269}, "sites": [["Rb", "4c", 0, 0.2526, 0.25], ["Cu", "4c", 0, 0.5312, 0.25], ["Zr", "4a", 0, 0, 0], ["Se", "4c", 0, 0.9361, 0.25], ["Se", "8f", 0, 0.3829, 0.5531]]}}, "values": {"volume_Å3_per_atom": 24.68, "density_g_per_cm3": 5.35, "formation_energy_eV_per_atom": -1.323, "band_gap_eV": 0.94, "least_direct_gap_eV": 0.94, "magnetic_order": "none"}, "notes_on_the_results": {"notes": ["Relaxed RbCuZrSe₃: space group Cmcm, 12 atoms in the primitive cell, 24.68 Å³ per atom, 5.35 g/cm³", "Neighbours: Rb has 8 Se (2 at 3.39, 4 at 3.45 and 2 at 3.61 Å). Cu has 4 Se (2 at 2.40 and 2 at 2.42 Å) and 4 Zr at 3.22 Å [CuSe₄ tetrahedron, angles 106 to 114°]. Zr has 6 Se (4 at 2.69 and 2 at 2.70 Å) and 4 Cu at 3.22 Å [ZrSe₆ octahedron, angles 87 to 93°]. Se1 has 2 Cu at 2.42 Å (106° apart), 2 Zr at 2.70 Å and 2 Rb at 3.39 Å. Se2 has 1 Cu at 2.40 Å, 2 Zr at 2.69 Å and 3 Rb (2 at 3.45 and 1 at 3.61 Å). The shortest Rb–Cu distance is 3.85 Å, Rb–Rb 3.87 Å, Cu–Cu 3.87 Å and Zr–Zr 3.87 Å.", "Formation energy: −1.323 eV per atom, from bcc Rb (space group Im-3m), fcc Cu (space group Fm-3m), ω-Zr (space group P6/mmm; HSEsol puts this form 12 meV per atom lower than hcp Zr) and trigonal Se (space group P3_121).", "Magnetism: no moments. No lower state with moments came from a search in r²SCAN, or from a start with high spins in HSEsol.", "r²SCAN had relaxed the crystal to 25.56 Å³ per atom.", "Band gap (HSEsol): 0.94 eV, direct, at Γ. On this structure r²SCAN's gap is 0.49 eV, and direct."]}, "run_times": {"this_calculation": ["The learned potential PET-MAD, first guess at the structure, which DFT may not use (12 atoms): 10 s on 4 vCPUs (Intel Xeon).", "r²SCAN single point, 5 runs (12 atoms): from 16 s (48 k-points, spin-polarised) to 35 s (160 k-points) on 4 vCPUs, summing to 1.7 min.", "r²SCAN relaxation (12 atoms, 81 k-points, 4 steps): 8 s on 16 vCPUs (AMD EPYC).", "HSEsol single point, 5 runs (12 atoms): from 85 s (81 k-points) to 5.5 min (48 k-points, spin-polarised) on 16 vCPUs, summing to 16 min.", "PBEsol+U single point (12 atoms, 10 k-points, spin-polarised): 10 s on 4 vCPUs (Intel Xeon).", "HSEsol relaxation (12 atoms, 48 k-points, 6 steps): 6.5 min on 16 vCPUs (AMD EPYC).", "r²SCAN single point with band energies (12 atoms, 80 k-points, bands at 99 k-points): 9 s on 16 vCPUs (AMD EPYC).", "r²SCAN single point with band energies (12 atoms, 80 k-points, bands at 4 k-points): 25 s on 4 vCPUs (Intel Xeon).", "HSEsol single point with band energies (12 atoms, 81 k-points, bands at 3 k-points): 2.4 min on 16 vCPUs (AMD EPYC).", "Together these used 6.8 vCPU-hours."]}}